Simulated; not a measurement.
{"formula": "MgV2O2F8", "space_group": "C2/m", "property": "electronic permittivity and Born charges", "method": {"name": "HSE06 perturbation theory, with the ions held, on the structure from r²SCAN+rVV10", "program": "dft", "known_error": "In our tests of HSE06 on 19 crystals without moments, the electronic permittivity was typically 2% from the measured one, and at worst 35% too low."}, "notes": ["The indices and the reflectance, at normal incidence, hold well below the gap and above the vibrations, and the polarisability is by Clausius and Mossotti's relation. A single permittivity is a mean over directions, and the single index and the reflectance follow from the mean electronic permittivity. The principal indices are listed lowest first, and the birefringence is their spread.", "Tensors have x along a and y in the plane of a and b, and a Born tensor is that of the atom at its site's listed position, with a row for each direction of the field. An element's sites are numbered in the structure's order.", "The structure's stability wasn't tested in HSE06.", "The remaining notes are on the crystal's structure and ground state.", "In our tests on thirteen oxides of pentavalent V, the gap in r²SCAN was from 13% narrower than the measured one to 30% wider, and more often wider."], "values": {"electronic_permittivity": 2.22, "refractive_index": 1.49, "principal_refractive_indices": [1.465, 1.479, 1.523], "birefringence": 0.058, "reflectance_below_the_gap": 0.039, "electronic_polarisability_Å3_per_formula_unit": 12.4, "electronic_permittivity_tensor": [[2.18, 0, 0.07], [0, 2.19, 0], [0.07, 0, 2.28]], "born_charges_e": [{"site": "Mg", "mean": 2.53, "tensor": [[2.48, 0, -0.41], [0, 2.85, 0], [0.04, 0, 2.26]]}, {"site": "V", "mean": 3.72, "tensor": [[3.81, 0, 0.49], [0, 3.87, 0], [0.36, 0, 3.49]]}, {"site": "O", "mean": -0.76, "tensor": [[-0.32, 0, -0.05], [0, -0.36, 0], [0.08, 0, -1.61]]}, {"site": "F1", "mean": -1.09, "tensor": [[-2.01, 0, 0.43], [0, -0.64, 0], [0.29, 0, -0.63]]}, {"site": "F2", "mean": -1.0, "tensor": [[-1.42, 0, -0.56], [0, -0.54, 0], [-0.59, 0, -1.04]]}, {"site": "F3", "mean": -1.07, "tensor": [[-0.65, -0.02, -0.05], [-0.12, -1.88, -0.45], [-0.08, -0.33, -0.67]]}]}, "structure": {"cell": {"a": 8.445, "b": 6.393, "c": 7.465, "beta": 117.15}, "sites": [["Mg", "2a", 0, 0, 0], ["V", "4i", 0.3114, 0, 0.7783], ["O", "4i", 0.2315, 0, 0.5455], ["F", "4i", 0.1139, 0, 0.8197], ["F", "4i", 0.452, 0, 0.138], ["F", "8j", 0.1686, 0.2191, 0.1657]], "relaxed_in": "r²SCAN+rVV10", "starting_structure": "a guess, made by putting other elements into another crystal's structure, and relaxing or resizing it with learned potentials"}, "ground_state": {"method": "r²SCAN+rVV10", "program": "dft", "energy_above_hull_meV_per_atom": 0, "magnetic_order": "none"}, "notes_on_the_results": {"notes": ["Light that passes straight through the layers has indices of 1.476 and 1.479, which differ by 0.003."]}, "run_times": {"this_property": ["HSE06 single point (13 atoms, 16 k-points): 8 s on 16 vCPUs (AMD EPYC).", "HSE06 DFPT permittivity and Born charges with their ground state (13 atoms, 16 k-points, further k-points of its own for the field's response): 45 s on 16 vCPUs (AMD EPYC).", "Together these used 14 vCPU-minutes."]}}